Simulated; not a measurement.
{"formula": "Ce(AsO4)F", "space_group": "Pnma", "property": "refractive index and optical absorption", "method": {"name": "r²SCAN by independent particles, moved to HSE06's gap, without excitons, local fields, phonons or spin–orbit coupling", "program": "dft", "known_error": "In our tests on 54 crystals with direct gaps over 1.2 eV, it missed the refractive index measured below the gap by 3% on average, while Abbe numbers were about a quarter too high, and absorption near the edge was often only half the measured."}, "notes": ["Local fields, which are strong in a molecule or a molecular ion, would lower the index most along its bonds, and can halve the birefringence. r²SCAN misplaces the f levels of Ce, so the transitions from or to them are unreliable.", "The onsets share the error of HSE06's gap. In our three tests on gaps that end in an empty f level, HSE06 without spin–orbit coupling lay 0 to 1.1 eV above the measured optical gap.", "The remaining notes are on the crystal's structure and ground state.", "The gap in r²SCAN is typically 20 to 30% too narrow, by our tests."], "caution": "Some of these results are doubtful; see the notes after them.", "values": {"refractive_index_at_long_wavelengths": 1.94, "electronic_permittivity": 3.78, "refractive_index_at_589_nm": 2.04, "refractive_index_at_589_nm_by_polarisation": {"along a": 1.98, "along b": 2.02, "along c": 2.11}, "birefringence_at_long_wavelengths": 0.103, "birefringence_at_589_nm": 0.131, "abbe_number": 11, "onset_of_direct_absorption_at_1_per_μm_eV": 3.32, "onset_above_band_gap_eV": 0.06, "onset_of_direct_absorption_at_10_per_μm_eV": 3.49, "direct_absorption_at_589_nm_per_μm": 0, "efficiency_of_an_ideal_solar_cell_0.5_μm_thick_by_direct_absorption_percent": 2.1}, "structure": {"cell": {"a": 8.727, "b": 7.115, "c": 6.642}, "sites": [["Ce", "4c", 0.0462, 0.25, 0.1487], ["As", "4c", 0.3975, 0.25, 0.8238], ["O", "4c", 0.0213, 0.25, 0.4843], ["O", "4c", 0.2154, 0.25, 0.8995], ["O", "8d", 0.0703, 0.5679, 0.1639], ["F", "4c", 0.2923, 0.25, 0.2984]], "relaxed_in": "r²SCAN", "starting_structure": "a measured one from the Crystallography Open Database"}, "ground_state": {"method": "r²SCAN", "program": "dft", "energy_above_hull_meV_per_atom": 0, "magnetic_order": "none"}, "notes_on_the_results": {"notes": ["Every transition is moved up by 1.41 eV, which makes the least direct gap 3.26 eV, as in HSE06. That is also its band gap.", "The transition across r²SCAN's least direct gap, at Γ, is forbidden or nearly so: its Kane energy 2|p|²/m is under 0.01 eV. No transition at that point up to 3.0 eV higher has a mean Kane energy of 1 eV.", "The polarisations' onsets lie close together: their spread, from where one reaches 1 per μm to where all do, is 0.08 eV.", "Up to 10 eV, the mean ε₂, smoothed, has peaks of 4.8 at 3.9 eV and 3.0 at 9.4 eV.", "Spin–orbit coupling, which is left out, narrows the least direct gap by 0.09 eV, and may move the onsets by as much."]}, "run_times": {"this_property": ["HSE06 single point with band energies (28 atoms, 36 k-points, bands at 6 k-points): 6.8 min on 16 vCPUs (AMD EPYC).", "r²SCAN single point with independent-particle optics, 2 runs (28 atoms, 48 k-points): 53 s (1 k-point for the optics, 89 empty bands) and 11 min (135 empty bands) on 4 vCPUs (AMD EPYC).", "Together these used 2.6 vCPU-hours."]}}